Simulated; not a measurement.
{"formula": "Cs2NaGdF6", "space_group": "Fm-3m", "property": "refractive index and optical absorption", "method": {"name": "r²SCAN by independent particles, moved to HSE06's gap, without excitons, local fields, phonons or spin–orbit coupling", "program": "dft", "known_error": "We have no test on magnets, and in our tests on 54 other crystals with direct gaps over 1.2 eV, it missed the refractive index measured below the gap by 3% on average."}, "notes": ["In a magnet one shift for all transitions is crude, and those within an ion's own shell, which colour many such crystals, are missing. r²SCAN misplaces the f levels of Gd, so the transitions from or to them are unreliable.", "The onsets rest on HSE06's gap, which is too narrow in such halides, and leave out excitons, which lower a real edge and so take back part of that error. In our tests on five, that gap lay from 1.5 eV under the measured edge of absorption to 0.3 above it.", "The remaining notes are on the crystal's structure and ground state.", "The gap of a halide in r²SCAN is typically 25 to 35% too narrow, by our tests.", "r²SCAN can choose the wrong magnetic order, or give one to a crystal that really has none."], "caution": "The crystal's structure or ground state is in some doubt; see the notes after the results.", "structure": {"cell": {"a": 9.088}, "sites": [["Cs", "8c", 0.25, 0.25, 0.25], ["Na", "4a", 0, 0, 0], ["Gd", "4b", 0.5, 0.5, 0.5], ["F", "24e", 0.2559, 0, 0]], "relaxed_in": "r²SCAN", "starting_structure": "a calculated one from the Open Quantum Materials Database"}, "values": {"refractive_index_at_long_wavelengths": 1.5, "electronic_permittivity": 2.24, "refractive_index_at_589_nm": 1.51, "abbe_number": 92, "onset_of_direct_absorption_at_1_per_μm_eV": 8.94, "onset_above_band_gap_eV": 0.11, "onset_of_direct_absorption_at_10_per_μm_eV": 9.7, "direct_absorption_at_589_nm_per_μm": 0, "efficiency_of_an_ideal_solar_cell_0.5_μm_thick_by_direct_absorption_percent": 0.0}, "ground_state": {"method": "r²SCAN", "program": "dft", "energy_above_hull_meV_per_atom": 0, "magnetic_order": "ferromagnetic", "kind_of_order_is_decided_in_this_method": false}, "notes_on_the_results": {"notes": ["Every transition is moved up by 1.78 eV, which makes the least direct gap 8.83 eV, as in HSE06. That is also its band gap.", "The transition across r²SCAN's least direct gap, at Γ, is forbidden or nearly so: its Kane energy 2|p|²/m is under 0.01 eV. The first transition at that point whose mean Kane energy is 1 eV or more lies 0.08 eV higher.", "Up to 16 eV, the mean ε₂, smoothed by 0.1 eV, has peaks of 1.8 at 10.2 eV, 3.1 at 11.9 eV and 2.4 at 14.6 eV.", "The remaining notes are on the crystal's structure and ground state.", "The magnetic order is undecided, since the lowest states are too close to rank with confidence."]}, "run_times": {"this_property": ["HSE06 single point with band energies (10 atoms, 3×3×3 k-mesh, bands at 4 k-points, spin-polarised): 13 s on 16 vCPUs (Intel Xeon).", "r²SCAN single point with independent-particle optics (10 atoms, 6×6×6 k-mesh, 102 bands, k·p interpolation between the k-points, spin-polarised): 76 s on 4 vCPUs (Intel Xeon).", "r²SCAN single point with independent-particle optics (10 atoms, 6×6×6 k-mesh, 1 k-point for the optics, 39 empty bands, spin-polarised): 43 s on 4 vCPUs (Intel Xeon).", "Together these used 11 vCPU-minutes."]}}